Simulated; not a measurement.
{"subject": "Diffusion of one Cu adatom on Al(111) under 3% of biaxial tension", "series": ["Adatoms on Al(111) under 3% of biaxial tension, in which the adatom changes", "Cu adatoms on Al(111), under strain, in which the biaxial strain changes"], "substrate": "The cell has Al₆₄ and one adatom, in 11.62 × 11.62 Å at 60°, and is 22.4 Å high. It was cut from the fcc crystal (a = 3.990 Å in r²SCAN+rVV10), with close-packed rows along x, and its lowest 32 atoms are held. The clean slab was relaxed in each semilocal method, also from one random shake, which found nothing lower by over 0.02 eV. No other reconstruction was tried, whatever the real face does.", "method": {"r²SCAN+rVV10": "Plane-wave PAW in the DFT code, with a cutoff of 450 eV (the middle of a smooth one), 3 × 3 k-points centred on Γ, Gaussian smearing of 0.15 eV extrapolated to zero, and a dipole correction. Sites and saddles were run without spin, unless a test of each found a lower magnetic state. Each site and saddle is converged to 0.03 eV/Å on DFT's own forces, and each saddle's DFT curvature along its path is negative or nearly zero, unless a doubt says otherwise. Forces had an SCF tolerance of 1e-6 eV an atom, which is looser than the default. Each energy had the default, and the program's search for lower electronic states.", "PBEsol": "Converged in the same way at its own lattice constant (+0.6%), with a cutoff of 420 eV. Its points began at r²SCAN+rVV10's, and it had no search of its own for other sites or paths.", "RPBE": "Converged in the same way at its own lattice constant (+1.9%), with a cutoff of 420 eV. Its points began at r²SCAN+rVV10's, and it had no search of its own for other sites or paths.", "search": "The learned potential PET-MAD-S v1.6.0 and then PET-OMAD-S v1.0.0, corrected to this case's 22 r²SCAN+rVV10 points, proposed the structures. From 6 unlike places it found 3 sites and traced 3 paths between sites, and 6 exchanges with one surface atom, of which DFT followed the lowest if it came within about 0.6 eV of the hops. Every energy here is DFT's, but which sites a saddle joins, and the stability of each point in other directions, rest on that corrected potential.", "left_out": "The energies have no zero-point or thermal part, and no spin–orbit coupling. The cell is neutral, and the surface has no defects but those named."}, "known_errors": ["No measurement on a strained, capped, alloyed or partly covered metal was compared. Against 87 measured barriers on flat faces, mostly of metals, r²SCAN+rVV10's median error is 26% (0.08 eV), more often too high than too low, which misses our mark of 20%. Between cases that share an adatom or a substrate and differ by over 0.1 eV, it has the right order in 169 of 186 pairs, with a mean error of 47% of the mean difference. The measurements have errors too, and those of different laboratories sometimes differ severalfold. On the 67 that all three have, the median errors are 25% in r²SCAN+rVV10, 26% in PBEsol and 19% in RPBE.", "Against 26 measured adsorption energies of metal atoms, nearly all on metals, r²SCAN+rVV10's median error is 26% (0.53 eV; always guessing the measured median gives 15%), and it binds too strongly in 21. That misses our mark of 10%.", "A harder search from other starts, begun on another potential, was made for 24 random cases of this sort. It changed none of 31 barriers by over 0.03 eV, and 2 more had a value in only one of the searches. Rearranged structures are only met by chance, and it met one over 0.1 eV below the usual search's lowest in 1 of those cases. In one its lowest site was 1.6 eV (20%) higher.", "In 15 random cases on flat metals, two more layers with a finer k-mesh and more vacuum changed barriers by a mean of 0.01 eV (2% of their mean size) and at most 0.03 eV, and adsorption energies by a mean of 0.04 eV (1% or less of their mean size) and at most 0.14 eV. In 1 case the larger cell gave no barrier. In one more the two cells' lowest sites were unlike structures, 2.8 eV apart.", "In 11 random cases on flat metals, a wider cell changed barriers by a mean of 0.01 eV (3% of their mean size) and at most 0.07 eV, and adsorption energies by a mean of 0.04 eV (1% of their mean size) and at most 0.11 eV. In one more the two cells' lowest sites were unlike structures, 1.1 eV apart."], "meanings": "An adsorption energy is from the clean slab and the free atom, and is negative where the atom binds. A barrier for hopping is the highest saddle on the lowest route that was found from the adatom's lowest site to a copy of it, less that site's energy. A structure counts as rearranged, and not as a site, if an atom of the slab has left its place, or if the adatom lies over 2 Å below where it would touch the slab from above (by covalent radii). In an exchange the adatom takes a surface atom's place, and that atom becomes the adatom. Its barrier also counts from the lowest site.", "energies_eV": {"barrier for hopping, in the easiest direction": {"r²SCAN+rVV10": 0.05, "PBEsol": 0.065, "RPBE": 0.034}, "barrier for exchange with a surface atom": {"r²SCAN+rVV10": 0.231, "PBEsol": 0.149, "RPBE": 0.189}, "adsorption energy": {"r²SCAN+rVV10": -3.222, "PBEsol": -3.298, "RPBE": -2.527}}, "agreement_between_methods": ["The barrier for hopping spans 0.031 eV among these 3 methods, or 62% of their mean size.", "The adsorption energy spans 0.771 eV among these 3 methods, or 26% of their mean size.", "Of the easiest hop and exchange, the easiest hop is lower in r²SCAN+rVV10, PBEsol and RPBE.", "They agree on the sign of each energy that more than one of them gives."], "rates_per_second": {"about": "At 25, 100, 250 and 400 °C, for crossing one copy of that saddle from the site that its barrier counts from, by transition-state theory with no tunnelling or recrossing. Every method takes r²SCAN+rVV10's prefactors, which treat the adatom alone, on a held slab, as a quantum harmonic oscillator. The prefactors haven't been checked against measurements, and an error of 0.1 eV in a barrier changes a rate 49-fold at 25 °C and 5.6-fold at 400 °C.", "hopping, in the easiest direction": {"prefactor": "2.8e12, 2.8e12, 2.8e12, 2.8e12 (from vibrations of 2.3, 4.6 and 5.4 THz at the site, and 4.5 and 4.7 THz across the saddle)", "note": "The barrier is under 3 kT from 25 °C in r²SCAN+rVV10, PBEsol and RPBE. The motion is then no longer by separate hops, and the rate is only a scale.", "r²SCAN+rVV10": "4.0e11, 5.9e11, 9.2e11, 1.2e12", "PBEsol": "2.2e11, 3.7e11, 6.6e11, 9.1e11", "RPBE": "7.5e11, 9.7e11, 1.3e12, 1.5e12", "fastest_over_slowest": "3.3, 2.6, 2, 1.7"}, "exchange with a surface atom": {"prefactor": "2.8e12, 2.8e12, 2.8e12, 2.8e12 (assumed to be that for hopping in the easiest direction, so these rates may be tenfold off or more)", "note": "The barrier is under 3 kT from 400 °C in PBEsol. The motion is then no longer by separate hops, and the rate is only a scale.", "r²SCAN+rVV10": "3.5e8, 2.1e9, 1.7e10, 5.2e10", "PBEsol": "8.5e9, 2.7e10, 1.0e11, 2.1e11", "RPBE": "1.8e9, 7.8e9, 4.2e10, 1.1e11", "fastest_over_slowest": "24, 13, 6.2, 4.1"}}, "routes_in_r²SCAN+rVV10": {"barrier for hopping, in the easiest direction": "Routes of this height span the whole plane. On the corrected potential one of them has 4 moves, of 0.7, 0.7, 1.0 and 1.0 Å, and advances by (2.9, 0.0) Å.", "barrier for exchange with a surface atom": "On the corrected potential the Al atom that is pushed out ends 1.9 Å from where the adatom was."}, "sites_and_saddles_in_r²SCAN+rVV10": {"lowest site": {"place": "a bridge", "nearest_neighbours_A": "2 Al at 2.30, 1 Al at 2.55, 1 Al at 2.67", "height_over_the_clean_slab's_outermost_atom_A": 1.4, "most_displaced_atom_of_the_slab": "Al, by 0.38 Å", "adatom's_Bader_charge_e": -1.39, "adatom's_Hirshfeld_moment_muB": 0.0, "change_in_the_work_function_eV": 0.06, "atoms_around_the_adatom_A": "Cu 0.00 0.00 0.00; Al -1.02 1.53 -1.39; Al 0.81 -1.65 -1.39; Al 1.94 1.12 -1.22; Al -2.06 -1.19 -1.22; Al 0.60 0.35 -3.57; Al 0.64 3.83 -1.41; Al 3.64 -1.36 -1.41"}, "saddle of the hop": {"energy_over_the_lowest_site_eV": 0.05, "place": "0.4 Å from an fcc hollow (above no atom of the second layer)", "nearest_neighbours_A": "2 Al at 2.34, 1 Al at 2.46", "height_over_the_clean_slab's_outermost_atom_A": 1.53, "most_displaced_atom_of_the_slab": "Al, by 0.27 Å", "adatom's_Bader_charge_e": -1.19, "adatom's_Hirshfeld_moment_muB": 0.0, "change_in_the_work_function_eV": 0.01, "adatom's_rough_share_of_the_motion_along_the_path": 0.6, "atoms_around_the_adatom_A": "Cu 0.00 0.00 0.00; Al -0.42 1.74 -1.51; Al 1.30 -1.24 -1.50; Al -1.75 -1.01 -1.41; Al 2.46 1.42 -1.43; Al -3.28 1.51 -1.54; Al -0.32 -3.59 -1.54; Al 1.11 0.64 -3.73; Al -1.77 0.66 -3.74; Al -0.31 -1.86 -3.74"}, "saddle of the exchange": {"energy_over_the_lowest_site_eV": 0.231, "nearest_neighbours_A": "1 Al at 2.24, 1 Al at 2.30, 1 Al at 2.31, 1 Al at 2.65", "height_over_the_clean_slab's_outermost_atom_A": 0.54, "most_displaced_atom_of_the_slab": "Al, by 1.08 Å, with its neighbours 1 Cu at 2.24, 1 Al at 2.51, 1 Al at 2.52 Å", "adatom's_Hirshfeld_moment_muB": 0.0, "change_in_the_work_function_eV": 0.1, "adatom's_rough_share_of_the_motion_along_the_path": 0.25, "atoms_around_the_adatom_A": "Cu 0.00 0.00 0.00; Al 0.04 -2.24 0.01; Al -1.68 1.47 -0.53; Al 1.72 1.45 -0.52; Al 0.02 0.35 -2.63; Al -2.64 -1.25 -0.46; Al 2.73 -1.27 -0.47; Al -1.38 -2.18 -2.72; Al 1.44 -2.18 -2.72; Al 0.03 3.86 -0.58; Al -2.86 0.35 -2.80; Al 2.92 0.35 -2.80"}, "end of the exchange": {"nearest_neighbours_A": "1 Al at 2.39, 2 Al at 2.46, 2 Al at 2.47, 2 Al at 2.70, 1 Al at 2.75", "height_over_the_clean_slab's_outermost_atom_A": -0.33, "most_displaced_atom_of_the_slab": "Al, by 1.68 Å, with its neighbours 1 Cu at 2.39, 2 Al at 2.61 Å", "place": "in the place of the atom that it pushed out", "adatom's_Bader_charge_e": -2.27, "adatom's_Hirshfeld_moment_muB": 0.0, "change_in_the_work_function_eV": 0.09, "atoms_around_the_adatom_A": "Cu 0.00 0.00 0.00; Al -1.50 -0.87 1.64; Al 2.43 -0.31 0.30; Al 0.94 2.26 0.30; Al -0.58 1.36 -1.98; Al 0.89 -1.18 -1.98; Al 0.62 -2.60 0.37; Al -1.95 1.84 0.37; Al -1.94 -1.12 -1.59; Al 2.34 1.35 -1.96; Al -2.24 -3.07 0.44; Al -3.78 -0.41 0.44; Al -0.64 -3.66 -1.91; Al -3.50 1.27 -1.91"}, "other site 1": {"energy_over_the_lowest_site_eV": 0.017, "place": "an hcp hollow (above an atom of the second layer)", "nearest_neighbours_A": "3 Al at 2.36", "height_over_the_clean_slab's_outermost_atom_A": 1.51, "most_displaced_atom_of_the_slab": "Al, by 0.20 Å", "adatom's_Bader_charge_e": -1.25, "adatom's_Hirshfeld_moment_muB": 0.0, "change_in_the_work_function_eV": 0.03, "atoms_around_the_adatom_A": "Cu 0.00 0.00 0.00; Al 1.62 0.94 -1.44; Al 0.00 -1.87 -1.44; Al -1.61 0.94 -1.44; Al 0.00 0.00 -3.67; Al -2.92 -1.68 -1.48; Al 2.92 -1.68 -1.48; Al 0.00 3.38 -1.49"}, "other site 2": {"energy_over_the_lowest_site_eV": 0.035, "place": "an fcc hollow (above no atom of the second layer)", "nearest_neighbours_A": "3 Al at 2.38", "height_over_the_clean_slab's_outermost_atom_A": 1.6, "most_displaced_atom_of_the_slab": "Al, by 0.18 Å", "adatom's_Bader_charge_e": -1.15, "adatom's_Hirshfeld_moment_muB": 0.0, "change_in_the_work_function_eV": 0.0, "atoms_around_the_adatom_A": "Cu 0.00 0.00 0.00; Al -0.01 1.84 -1.52; Al 1.59 -0.92 -1.52; Al -1.59 -0.92 -1.52; Al 2.90 1.68 -1.58; Al 0.00 -3.36 -1.58; Al -2.91 1.68 -1.58; Al 1.43 0.83 -3.79; Al 0.00 -1.66 -3.80; Al -1.44 0.83 -3.80"}}, "clean_surface": {"work_function_eV": {"r²SCAN+rVV10": 4.02, "PBEsol": 3.98, "RPBE": 3.85}}, "free_atom": {"moment_muB": {"r²SCAN+rVV10": 1.0, "PBEsol": 1.0, "RPBE": 1.0}}, "run_times": ["r²SCAN+rVV10 relaxation of a bulk metal in the DFT code (1 atoms): 7 s on 8 vCPUs (AMD EPYC).", "r²SCAN+rVV10 relaxation of a clean slab (64 atoms): 92 s on 16 vCPUs (AMD EPYC).", "search for sites and paths on the learned potential PET-MAD-S v1.6.0 (65 atoms): 346 s on 8 vCPUs (AMD EPYC).", "r²SCAN+rVV10 single points that steer the search in the DFT code, 3 runs (65 atoms): 12 to 18 s each on one H100.", "search for sites and paths on the learned potential PET-OMAD-S v1.0.0, corrected to the DFT points so far, 4 runs (65 atoms): 159 to 233 s each on 8 vCPUs (AMD EPYC, Intel Xeon).", "r²SCAN+rVV10 points that settle a minimum, and its search for lower states, in the DFT code, 4 runs (65 atoms): 25 to 29 s each on one H100.", "r²SCAN+rVV10 points that settle a saddle, and its search for lower states, in the DFT code, 3 runs (65 atoms): 27 to 47 s each on one H100.", "r²SCAN+rVV10 single point of a clean slab, with the search for lower states, in the DFT code (64 atoms): 151 s on 16 vCPUs (AMD EPYC 9755).", "r²SCAN+rVV10 states of a free atom in the DFT code (1 atoms): 31 s on 8 vCPUs (AMD EPYC).", "r²SCAN+rVV10 single points for the adatom's vibrations in the DFT code, 2 runs (65 atoms): 17 to 22 s each on one H100.", "PBEsol relaxation of a bulk metal in the DFT code (1 atoms): 5 s on 8 vCPUs (AMD EPYC).", "PBEsol relaxation of a clean slab, 2 runs (64 atoms): 7 to 57 s each on 16 vCPUs (AMD EPYC).", "PBEsol single point of a clean slab, with the search for lower states, in the DFT code (64 atoms): 96 s on 16 vCPUs (Intel Xeon 6975P-C).", "PBEsol states of a free atom in the DFT code (1 atoms): 11 s on 8 vCPUs (AMD EPYC).", "PBEsol points that settle a minimum, and its search for lower states, in the DFT code, 3 runs (65 atoms): 22 to 28 s each on one H100.", "PBEsol points that settle a saddle, and its search for lower states, in the DFT code, 3 runs (65 atoms): 23 to 30 s each on one H100.", "RPBE relaxation of a bulk metal in the DFT code (1 atoms): 6 s on 8 vCPUs (AMD EPYC).", "RPBE relaxation of a clean slab, 2 runs (64 atoms): 11 to 60 s each on 16 vCPUs (AMD EPYC, Intel Xeon).", "RPBE single point of a clean slab, with the search for lower states, in the DFT code (64 atoms): 108 s on 16 vCPUs (AMD EPYC 9755).", "RPBE states of a free atom in the DFT code (1 atoms): 11 s on 8 vCPUs (AMD EPYC).", "RPBE points that settle a minimum, and its search for lower states, in the DFT code, 3 runs (65 atoms): 24 to 33 s each on one H100.", "RPBE points that settle a saddle, and its search for lower states, in the DFT code, 3 runs (65 atoms): 20 to 25 s each on one H100."]}